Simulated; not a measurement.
{"formula": "YMg2GaGe2", "space_group": "Pmc2_1", "property": "Bader charges", "method": {"name": "r²SCAN, with Bader's analysis of the density", "program": "our DFT code", "known_error": "In our tests on over 100 crystals, our DFT code's and VASP's mean charges of an element differed by 0.01 e in the median, and by about 0.3 e at most, in perchlorates, where our DFT code's match a calculation with all the electrons."}, "notes": ["Sites are numbered by element in the order of the structure's list, and are given only where an element's atoms differ by 0.05 e or more.", "A Bader charge is not an oxidation state: in a salt it's usually smaller, and in an alloy it also counts how the atoms share the space.", "Our own script averages the atoms' charges, and gives any maximum of the density on a bond between two like atoms of a non-metal or metalloid to those atoms.", "Electrons between the atoms, as in an electride, count as an atom's unless the density has a maximum there."], "structure": {"cell": {"a": 4.109, "b": 8.667, "c": 6.85}, "sites": [["Y", "2a", 0, 0.082, 0], ["Mg", "2a", 0, 0.3168, 0.4119], ["Mg", "2b", 0.5, 0.4296, 0.0896], ["Ga", "2b", 0.5, 0.1887, 0.6894], ["Ge", "2a", 0, 0.3798, 0.799], ["Ge", "2b", 0.5, 0.1285, 0.3052]], "relaxed_in": "r²SCAN", "starting_structure": "a calculated one from the Alexandria database"}, "values": {"mean_charges_e": {"Y": 1.57, "Mg": 1.51, "Ga": -0.4, "Ge": -2.09}, "charges_of_unlike_sites_e": {"Ge1": -2.16, "Ge2": -2.03}, "mean_basin_volumes_Å3": {"Y": 16.6, "Mg": 7.3, "Ga": 21.8, "Ge": 34.5}}, "ground_state": {"method": "r²SCAN", "program": "our DFT code", "energy_above_hull_meV_per_atom": 130, "magnetic_order": "none"}, "run_times": {"this_property": ["Our DFT code, r²SCAN single point with Bader charges (12 atoms, 360 k-points): 55 s on 4 vCPUs (Intel Xeon)."]}}